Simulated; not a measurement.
{"formula": "Ti4V2O9", "space_group": "Cc", "property": "Bader charges", "method": {"name": "r²SCAN+U (U = 1.4 eV on Ti and 1 eV on V), with Bader's analysis of the density", "program": "our DFT code", "known_error": "In our tests on over 100 crystals, our DFT code's and VASP's mean charges of an element differed by 0.01 e in the median, and by about 0.3 e at most, in perchlorates, where our DFT code's match a calculation with all the electrons."}, "notes": ["Sites are numbered by element in the order of the structure's list, and are given only where an element's atoms differ by 0.05 e or more.", "A Bader charge is not an oxidation state: in a salt it's usually smaller, and in an alloy it also counts how the atoms share the space.", "Our own script averages the atoms' charges, and gives any maximum of the density on a bond between two like atoms of a non-metal or metalloid to those atoms.", "The remaining notes are on the crystal's structure and ground state.", "In our tests on oxides, the gap in r²SCAN with a U missed measured ones by 0.5 eV on average, and was about as often too wide as too narrow.", "r²SCAN+U can choose the wrong magnetic order, or give one to a crystal that really has none.", "With a U, an order of the d orbitals can distort a crystal far more than it really does."], "values": {"mean_charges_e": {"Ti": 2.18, "V": 1.62, "O": -1.33}, "charges_of_unlike_sites_e": {"Ti1": 2.3, "Ti2": 2.3, "Ti3": 2.04, "Ti4": 2.08}, "mean_basin_volumes_Å3": {"Ti": 7.6, "V": 9.3, "O": 12.2}}, "structure": {"cell": {"a": 8.812, "b": 5.121, "c": 14.045, "beta": 90.64}, "sites": [["Ti", "4a", 0, 0.0002, 0], ["Ti", "4a", 0.0005, 0.0136, 0.295], ["Ti", "4a", 0.3325, 0.0097, 0.134], ["Ti", "4a", 0.3393, 0.0008, 0.8361], ["V", "4a", 0.1687, 0.4951, 0.4676], ["V", "4a", 0.171, 0.4874, 0.661], ["O", "4a", 0.0123, 0.3241, 0.5641], ["O", "4a", 0.1495, 0.1365, 0.398], ["O", "4a", 0.1665, 0.1844, 0.0653], ["O", "4a", 0.1782, 0.1336, 0.737], ["O", "4a", 0.334, 0.3411, 0.5632], ["O", "4a", 0.3437, 0.3186, 0.2356], ["O", "4a", 0.3567, 0.3516, 0.8992], ["O", "4a", 0.4841, 0.1583, 0.7313], ["O", "4a", 0.4973, 0.1987, 0.3964]], "relaxed_in": "r²SCAN+U (U = 1.4 eV on Ti and 1 eV on V)", "starting_structure": "a calculated one from the Alexandria database"}, "ground_state": {"method": "r²SCAN+U", "program": "our DFT code", "energy_above_hull_meV_per_atom": 9, "magnetic_order": "antiferromagnetic"}, "notes_on_the_results": {"notes": ["The remaining notes are on the crystal's structure and ground state.", "The crystal's relaxation began in space group P-3c1 with 30 atoms in the primitive cell, and didn't keep that symmetry."]}, "run_times": {"this_property": ["Our DFT code, r²SCAN+U single point with Bader charges (60 atoms, 60 k-points, spin-polarised): 5.1 min on 16 vCPUs (AMD EPYC)."]}}